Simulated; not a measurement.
{"formula": "Tl3BS3", "space_group": "P2_1/m", "property": "dielectric response", "method": {"name": "r²SCAN perturbation theory, at 0 K", "program": "dft", "known_error": "In our tests against measurements, in r²SCAN, electronic permittivities of main-group and closed-shell compounds were typically 4% too high (65 crystals), and static ones from 20 to 40 were 16% off (20, mostly measured at room temperature)."}, "notes": ["The indices and the reflectance, at normal incidence, hold well below the gap and above the vibrations, and the polarisability is by Clausius and Mossotti's relation. A single permittivity is a mean over directions, and the single index and the reflectance follow from the mean electronic permittivity. The principal indices are listed lowest first, and the birefringence is their spread.", "Tensors have x along a and y in the plane of a and b, and a Born tensor is that of the atom at its site's listed position, with a row for each direction of the field. An element's sites are numbered in the structure's order.", "The listed frequencies are harmonic, at Γ and transverse, with each degenerate set given once. Stability away from Γ wasn't calculated.", "The values leave out spin–orbit coupling.", "The remaining notes are on the crystal's structure and ground state.", "The gap in r²SCAN is typically 20 to 30% too narrow, by our tests.", "With spin–orbit coupling a gap in r²SCAN is usually too narrow, so it needn't be nearer the real one than the gap without."], "values": {"static_permittivity": 23.8, "electronic_permittivity": 7.11, "ionic_permittivity": 16.7, "refractive_index": 2.67, "principal_refractive_indices": [2.472, 2.726, 2.789], "birefringence": 0.317, "reflectance_below_the_gap": 0.206, "electronic_polarisability_Å3_per_formula_unit": 29.2, "static_permittivity_tensor": [[23.7, 0, 1.8], [0, 23.5, 0], [1.8, 0, 24.2]], "electronic_permittivity_tensor": [[7.02, 0, 0.61], [0, 7.78, 0], [0.61, 0, 6.52]], "born_charges_e": [{"site": "Tl1", "mean": 1.94, "tensor": [[2.12, 0, 0.19], [0, 1.87, 0], [0.4, 0, 1.84]]}, {"site": "Tl2", "mean": 1.98, "tensor": [[1.87, 0.02, 0.09], [-0.19, 2.02, -0.18], [-0.02, -0.1, 2.04]]}, {"site": "B", "mean": 1.4, "tensor": [[1.41, 0, 1.5], [0, 2.58, 0], [1.49, 0, 0.23]]}, {"site": "S1", "mean": -2.43, "tensor": [[-2.23, 0, -0.38], [0, -2.96, 0], [-0.41, 0, -2.09]]}, {"site": "S2", "mean": -2.44, "tensor": [[-2.52, -0.05, -0.74], [0.01, -2.77, -0.17], [-0.72, -0.04, -2.03]]}], "infrared_active_frequencies_cm-1": [21, 24, 41, 46, 47, 65, 65, 75, 92, 96, 102, 133, 275, 275, 439, 443, 812, 818], "permittivity_that_each_adds": [0.0, 0.76, 2.48, 0.01, 0.5, 0.52, 0.04, 4.66, 3.64, 2.86, 0.65, 0.04, 0.11, 0.16, 0.0, 0.01, 0.13, 0.12], "other_optical_frequencies_cm-1": [26, 30, 33, 33, 39, 43, 46, 49, 57, 67, 79, 88, 113, 116, 145, 273, 278, 439, 441, 811, 831], "highest_polar_longitudinal_frequency_cm-1": 837}, "structure": {"cell": {"a": 5.581, "b": 9.807, "c": 6.716, "beta": 97.71}, "sites": [["Tl", "2e", 0.1675, 0.25, 0.0168], ["Tl", "4f", 0.2772, 0.5517, 0.6728], ["B", "2e", 0.6102, 0.25, 0.7393], ["S", "2e", 0.3252, 0.25, 0.5713], ["S", "4f", 0.2497, 0.5881, 0.178]], "relaxed_in": "r²SCAN", "starting_structure": "a measured one from the Crystallography Open Database"}, "ground_state": {"method": "r²SCAN", "program": "dft", "energy_above_hull_meV_per_atom": 0, "magnetic_order": "none"}, "notes_on_the_results": {"notes": ["Of the 16.7 that the ions add to the mean permittivity, 4.66 comes from the vibration at 75 cm⁻¹ (kinetic energy 76% S and 17% Tl), 3.64 from that at 92 cm⁻¹ (72% S and 20% Tl) and 2.86 from that at 96 cm⁻¹ (72% S and 21% Tl). The lowest vibration that adds 0.1 or more is at 24 cm⁻¹ (90% Tl and 10% S), and adds 0.76. The polar vibrations' mean frequency, weighted by what each adds and taken over inverse squares, is 59 cm⁻¹.", "The lowest optical vibration's kinetic energy is 96% Tl, and the highest one's 84% B and 16% S.", "The structure's symmetry forbids piezoelectricity."]}, "run_times": {"this_property": ["r²SCAN DFPT Γ-point phonons, permittivity and Born charges with their ground state (14 atoms, 40 k-points, further k-points of its own for the field's response): 85 s on 16 vCPUs (AMD EPYC).", "r²SCAN DFPT Γ-point phonons with their ground state (14 atoms, 168 k-points): 70 s on 16 vCPUs (AMD EPYC).", "Together these used 41 vCPU-minutes."]}}